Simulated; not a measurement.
{"film": "amorphous Ga–Zn oxide (Ga:Zn = 5:1)", "defect": "none", "method": "Plane-wave PAW DFT in VASP 6.6.1, with the potentials In_d, Ga_d_GW, Zn, O and H, at 450 eV, in a periodic amorphous cell of about 72 metal atoms, made self-consistent at the one k-point (¼, ¼, ¼). Each run begins with a rough one in PBEsol, which in a charged cell gives a BRMIX warning, as it starts from neutral atoms. Every run is a single point at a structure that r²SCAN relaxed in our DFT code, in a cell that a learned potential had quenched. r²SCAN and LAK are meta-GGAs, and HSE06 is a screened hybrid. A shift is a core electron's binding energy, as XPS sees it, less its element's mean in the perfect cell. An initial-state shift has no hole, and is that of the depth of r²SCAN's 1s level, for the metals too. A shift with the hole comes from the cost in total energy of taking an electron from one atom's O 1s, In 3d, Ga 2p or Zn 2p shell and out of the cell, while the valence electrons relax, without spin, and the atoms and the other core electrons are held. That cost less the 1s level's depth is set against its mean over eight O, or two atoms of that metal, drawn at random from the perfect cell, and the difference is added to the initial-state shift. So a cell's drawn atoms of one element have the same mean shift in every method, and the methods' agreement on the metals is partly by construction. The crystals were relaxed in r²SCAN in VASP, and then run likewise. In, Ga and Zn count as bonded to O within 2.65, 2.35 and 2.5 Å, and to H within 2.45, 2.2 and 2.25, and H to O within 1.3.", "film's_making": "The film is modelled by 8 cubic, periodic and stoichiometric cells of 174 atoms, with no surface and no hydrogen of their own. A learned potential cooled each from a melt, at 10 K/ps from 1,900 to 700 K, at no pressure. r²SCAN relaxed the cells to zero pressure, though a cube keeps a shear stress of about 1 GPa, and aged them: it put a vacancy (neutral, and +2) or a proton at each O, or a hydride beside each metal atom, relaxed, undid that and relaxed again, and kept any form that was over 0.04 eV lower with no O–O or metal–metal bond. A wider search can still find lower ones. A sputtered or ALD film isn't made so, and its structure may differ.", "known_errors": "An initial-state shift can have the wrong sign beside a defect: in our first 450 or so defects, r²SCAN's hole added 0.4 to 1.0 eV at a hydroxyl, and took 0.3 to 1.0 eV from a metal with trapped electrons, 0.2 ± 0.1 from a hydride's metal and 0.1 ± 0.2 from an O beside a vacancy. Beside a charged defect that was alone, with no free carriers, the shifts would be roughly 0.2 eV higher for each positive charge and lower for each negative one, which can be 100% of them, and that isn't added. The few drawn atoms leave the zero of the shifts with a hole unsure by about 0.04 eV, or 8% of a shift of 0.5 eV. In five defects' cells, a cutoff of 600 eV or four k-points moved r²SCAN's shifts by at most 0.01 eV, or 2% of their mean size. Between gases, such shifts were within about 5% of those of PySCF with all electrons, though each metal had only two or three gases. No larger cell was tried, and no second code has repeated a film.", "lab_check": "Against hydroxyls' measured O 1s shifts in eight crystalline hydroxides and oxyhydroxides, r²SCAN's were 14% (0.16 eV) off on average, mostly too small, which passes our bar of 25%. LAK's and HSE06's were 12% off. In amorphous InGaZnO₄, ZnGa₂O₄ and ZnAl₂O₄, seven separations of O 1s from a metal's line, less the same in that metal's own oxide, were 92% (0.23 eV) off in r²SCAN, which misses that bar, though the sources themselves scatter by 0.1 to 0.3 eV. The shifts of metal–metal bonds in GaSe and InSe had the right sign and were 33% too small, but are too few for a test. No shift at a vacancy or a hydride was checked.", "summary_of": "XPS shifts", "density_g/cm³": 5.2, "cells": 8, "the Ga 2p shift of an atom drawn at random, with the hole, in eV": {"values": 16, "mean": {"r²SCAN": -0.07, "LAK": -0.07, "HSE06": -0.07}, "standard_deviation": {"r²SCAN": 0.24, "LAK": 0.24, "HSE06": 0.25}, "least": {"r²SCAN": -0.41, "LAK": -0.41, "HSE06": -0.42}, "most": {"r²SCAN": 0.42, "LAK": 0.41, "HSE06": 0.43}, "mean_by_the_atom's_neighbours,_or_for_a_hydroxyl's_H_by_its_O's": {"4 O (6 values)": {"r²SCAN": 0.0, "LAK": -0.01, "HSE06": 0.0}, "5 O (10 values)": {"r²SCAN": -0.11, "LAK": -0.11, "HSE06": -0.11}}}, "the O 1s shift of an atom drawn at random, with the hole, in eV": {"values": 64, "mean": {"r²SCAN": -0.04, "LAK": -0.04, "HSE06": -0.04}, "standard_deviation": {"r²SCAN": 0.42, "LAK": 0.42, "HSE06": 0.43}, "least": {"r²SCAN": -1.1, "LAK": -1.11, "HSE06": -1.15}, "most": {"r²SCAN": 0.83, "LAK": 0.87, "HSE06": 0.88}, "mean_by_the_atom's_neighbours,_or_for_a_hydroxyl's_H_by_its_O's": {"Ga2Zn (27 values)": {"r²SCAN": -0.17, "LAK": -0.18, "HSE06": -0.18}, "Ga3 (26 values)": {"r²SCAN": 0.12, "LAK": 0.13, "HSE06": 0.13}, "Ga3Zn (6 values)": {"r²SCAN": 0.15, "LAK": 0.13, "HSE06": 0.16}}}, "the Zn 2p shift of an atom drawn at random, with the hole, in eV": {"values": 16, "mean": {"r²SCAN": -0.06, "LAK": -0.06, "HSE06": -0.06}, "standard_deviation": {"r²SCAN": 0.24, "LAK": 0.24, "HSE06": 0.24}, "least": {"r²SCAN": -0.54, "LAK": -0.57, "HSE06": -0.56}, "most": {"r²SCAN": 0.34, "LAK": 0.34, "HSE06": 0.35}, "mean_by_the_atom's_neighbours,_or_for_a_hydroxyl's_H_by_its_O's": {"4 O (11 values)": {"r²SCAN": -0.06, "LAK": -0.07, "HSE06": -0.06}, "5 O (3 values)": {"r²SCAN": -0.14, "LAK": -0.13, "HSE06": -0.15}}}, "the binding energy of O 1s less Ga 2p's, less the same in crystalline β-Ga₂O₃, in eV": {"values": 8, "mean": {"r²SCAN": -0.08, "LAK": -0.07, "HSE06": -0.09}, "standard_deviation": {"r²SCAN": 0.04, "LAK": 0.05, "HSE06": 0.04}, "least": {"r²SCAN": -0.13, "LAK": -0.13, "HSE06": -0.13}, "most": {"r²SCAN": 0.01, "LAK": -0.01, "HSE06": -0.01}}, "the binding energy of O 1s less Zn 2p's, less the same in crystalline ZnO, in eV": {"values": 8, "mean": {"r²SCAN": -0.02, "LAK": 0.0, "HSE06": 0.02}, "standard_deviation": {"r²SCAN": 0.09, "LAK": 0.09, "HSE06": 0.1}, "least": {"r²SCAN": -0.2, "LAK": -0.18, "HSE06": -0.17}, "most": {"r²SCAN": 0.13, "LAK": 0.13, "HSE06": 0.17}}}